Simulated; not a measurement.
{"formula": "CoSeO3·H2O", "space_group": "P2_1/c", "property": "electric field gradients and quadrupole couplings", "method": {"name": "r²SCAN+U+rVV10 (U = 2.3 eV on Co)", "program": "dft", "known_error": "In our tests on 74 crystals, none a known magnet or with a U, 83 quadrupole couplings lay typically 10% from the measured ones, but small ones can be far off, and in four salts with nearly degenerate d orbitals Fe's Mössbauer splittings were mostly 1.6 to 3 times too large."}, "notes": ["The gradients are for atoms at rest. Vzz is the tensor's principal value of largest size. A coupling is the size of eQVzz/h, for the isotope's tabulated quadrupole moment Q (Stone, IAEA, INDC(NDS)-0833, 2021). A site's number counts its element's sites in the structure's order.", "The gradients are those of the magnetic state, whose order, uneven filling of the orbitals or slight distortion can give a site a gradient or an asymmetry that the structure's symmetry forbids. Where it makes a site's atoms differ, the largest is given. An NQR line leaves out the hyperfine field of that order, which would split it.", "Our tests had no ²H. Where water or a CH₃, NH₃ or NH₄ group turns, a measured coupling is an average, and can be far smaller.", "The remaining notes are on the crystal's structure and ground state.", "In our tests on oxides, the gap in r²SCAN with a U missed measured ones by 0.5 eV on average, and was about as often too wide as too narrow.", "r²SCAN+U+rVV10 can choose the wrong magnetic order, or give one to a crystal that really has none."], "caution": "Some of these results are doubtful; see the notes after them.", "values": {"sites": {"Co": {"Vzz_1e21_V_per_m2": 9.88, "asymmetry": 0.61, "Vzz_axis": "at 61° to its shortest bond (to O)", "isotope": "59Co", "quadrupole_coupling_size_MHz": 100, "highest_NQR_line_MHz": 20.6}, "H1": {"Vzz_1e21_V_per_m2": 3.71, "asymmetry": 0.08, "isotope": "2H", "quadrupole_coupling_size_MHz": 0.256, "highest_NQR_line_MHz": 0.198}, "H2": {"Vzz_1e21_V_per_m2": 3.38, "asymmetry": 0.09, "isotope": "2H", "quadrupole_coupling_size_MHz": 0.233, "highest_NQR_line_MHz": 0.18}, "Se": {"Vzz_1e21_V_per_m2": -36.4, "asymmetry": 0.05}, "O1": {"Vzz_1e21_V_per_m2": 14.0, "asymmetry": 0.07, "isotope": "17O", "quadrupole_coupling_size_MHz": 8.69, "highest_NQR_line_MHz": 2.6}, "O2": {"Vzz_1e21_V_per_m2": 13.2, "asymmetry": 0.44, "isotope": "17O", "quadrupole_coupling_size_MHz": 8.2, "highest_NQR_line_MHz": 2.38}, "O3": {"Vzz_1e21_V_per_m2": 12.8, "asymmetry": 0.38, "isotope": "17O", "quadrupole_coupling_size_MHz": 7.95, "highest_NQR_line_MHz": 2.32}, "O4": {"Vzz_1e21_V_per_m2": -12.3, "asymmetry": 0.81, "isotope": "17O", "quadrupole_coupling_size_MHz": 7.6, "highest_NQR_line_MHz": 2.08}}}, "structure": {"cell": {"a": 4.77, "b": 12.782, "c": 7.307, "beta": 129.36}, "sites": [["Co", "4e", 0.2038, 0.2318, 0.3835], ["H", "4e", 0.2611, 0.6104, 0.9577], ["H", "4e", 0.4477, 0.6277, 0.2238], ["Se", "4e", 0.3801, 0.5979, 0.6141], ["O", "4e", 0.047, 0.6295, 0.6205], ["O", "4e", 0.2556, 0.1737, 0.6633], ["O", "4e", 0.2988, 0.674, 0.3864], ["O", "4e", 0.5026, 0.1113, 0.3845]], "relaxed_in": "r²SCAN+U+rVV10 (U = 2.3 eV on Co)", "starting_structure": "a calculated one from the Materials Project"}, "ground_state": {"method": "r²SCAN+U+rVV10", "program": "dft", "energy_above_hull_meV_per_atom": 8, "magnetic_order": "antiferromagnetic"}, "notes_on_the_results": {"notes": ["By Löwdin's projections, Co's d orbitals hold 7.21 electrons, and dxy + dx²−y² − (dxz + dyz)/2 − dz² is +0.37, with z along the axis of Vzz. These counts move charge from anions to cations, so they compare only between sites with like neighbours, and to about 0.03 electron. A positive imbalance makes Vzz more positive, but uneven p orbitals, which aren't counted, often outweigh it.", "Where the asymmetry is near 1, Vzz's sign and axis say little.", "The remaining notes are on the crystal's structure and ground state.", "The electrons with a U may settle in several states, and this is the lowest that a search found in this cell."]}, "run_times": {"this_property": ["r²SCAN+U+rVV10 single point with electric field gradients (32 atoms, 112 k-points, spin-polarised): 2.8 min on 16 vCPUs (Intel Xeon).", "r²SCAN+U+rVV10 single point (32 atoms, 112 k-points, spin-polarised): 1.8 min on 16 vCPUs (AMD EPYC).", "Together these used 73 vCPU-minutes."]}}